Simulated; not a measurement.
{"formula": "TlNpCl5", "space_group": "C2/c", "property": "magnetic ground state among collinear orders", "method": {"name": "r²SCAN+U (U = 1 eV on Np)", "program": "dft", "known_error": "Our tests don't give its error for the magnetic order of a compound of Np or Pu, and it can choose the wrong order, or give one to a crystal that really has none."}, "notes": ["The moments are spins alone, and a site's is that within a sphere whose radius is about 0.4 of its atom's shortest bond.", "A label such as Cl3 counts that element's sites, in the structure's order.", "The values with spin–orbit coupling rest on a further run, with no atom moved and the spins started along c. All the others leave it out. A small change in an actinide's spin doesn't show that the coupling matters little.", "The moments on neptunium are the spins alone, without the orbital moment, which opposes the spin and is usually as large or larger. The real moments on neptunium, and their order, may be quite different, or they may vanish.", "With spin–orbit coupling a gap in r²SCAN+U is usually too narrow, so it needn't be nearer the real one than the gap without."], "caution": "Some of these results are doubtful; see the notes after them.", "values": {"magnetic_order": "antiferromagnetic", "kind_of_order_is_decided_in_this_method": false, "net_moment_μB_per_formula_unit": 0.0, "site_moments_μB": {"Np": [2.86, -2.86], "Cl3": [0.03, -0.03]}, "with_spin_orbit": {"sizes_of_spin_moments_μB": {"Np": 2.71}}, "without_it_on_the_same_k_points": {"sizes_of_spin_moments_μB": {"Np": 2.86}}, "list_of_orders": [{"order": "the ground state's order (spins opposed in all of the Np–Np pairs at 5.34 Å and none at 7.26 Å)", "energy_meV_per_magnetic_atom": -0.4}, {"order": "spins opposed in all of the Np–Np pairs at 5.34 Å and all at 7.26 Å", "energy_meV_per_magnetic_atom": -0.3}, {"order": "spins opposed in half of the Np–Np pairs at 5.34 Å and none at 7.26 Å", "energy_meV_per_magnetic_atom": -0.2}, {"order": "spins opposed in half of the Np–Np pairs at 5.34 Å and all at 7.26 Å", "energy_meV_per_magnetic_atom": -0.1}, {"order": "parallel spins", "energy_meV_per_magnetic_atom": 0}]}, "structure": {"cell": {"a": 11.951, "b": 8.262, "c": 10.677, "beta": 113.75}, "sites": [["Tl", "4e", 0, 0.4746, 0.25], ["Np", "4a", 0, 0, 0], ["Cl", "4e", 0, 0.0679, 0.25], ["Cl", "8f", 0.0866, 0.2892, 1.0085], ["Cl", "8f", 0.2148, 0.1171, 0.6198]], "relaxed_in": "r²SCAN+U (U = 1 eV on Np)", "starting_structure": "a calculated one from the Alexandria database"}, "ground_state": {"method": "r²SCAN+U", "program": "dft", "energy_above_hull_meV_per_atom": 31}, "notes_on_the_results": {"notes": ["By their coarse meshes of k-points, the list's energies can be several meV off.", "The lowest orders that were compared lie within 1 meV per magnetic atom of each other, so in this method the crystal would order only below about 10 K, if at all, unless other pairs of spins couple more strongly.", "The magnetic order is undecided, since the lowest states are too close to rank with confidence. One of them has a net moment of 3.0 μB per formula unit, and the values are for another. Spins are opposed in all of the Np–Np pairs at 5.34 Å and in none at 7.26 Å. The spins form alternating (001) layers, 4.9 Å apart. The pairs that Cl bridges at over 140° are Np–Cl–Np at 5.34 Å (156°), all opposed.", "This is the lowest state found from eight collinear starts. The list's distances and energies, per Np, are from rougher runs with fewer k-points, on the structure relaxed from parallel spins. With the full k-points, and relaxed only where that promised a gain, this state lies 0.4 meV per Np below parallel spins. Relaxing this order promised next to no gain, so its structure is the one to which the parallel start relaxed. The gap depends on the order: in r²SCAN+U and on the same k-points, another state, with a net moment of 3.0 μB per formula unit, has a gap that is 0.25 eV narrower. The list leaves out further states, from +0.1 up.", "The electrons with a U may settle in several states, and this is the lowest that a search found in this cell."]}}